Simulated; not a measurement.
{"formula": "Zn2SnGeN4", "space_group": "I-4", "property": "Seebeck coefficient against doping and temperature", "of": {"carriers": "electrons"}, "method": {"name": "Boltzmann equation at a constant relaxation time, on r²SCAN's bands with spin–orbit coupling", "program": "The DFT code and BoltzTraP2 26.3.1", "known_error": "In our only tests with gaps over 1 eV in r²SCAN, on three oxides and TiCoSb, whose gaps reach 2.2 eV, it fell short of all 14 measured coefficients, typically by a third."}, "notes": ["BoltzTraP2 interpolated the bands from 390 k-points that symmetry leaves distinct, and misses further points near the edges by about 1 meV.", "Each mass is that of one parabolic band with as many electrons and the same conductivity or Seebeck coefficient.", "The values without an axis are for grains of all orientations side by side.", "While one sign of carrier conducts, the coefficient depends on how the relaxation time changes with energy, and not on its length. The second set of values has scattering in proportion to the density of states, which in doped crystals missed measurements by more, nearly always falling short, and sometimes had the wrong sign.", "The highest power factor is sought among the dopings of 10¹⁷ to 10²¹ per cm³ that give the coefficient the carriers' own sign, and leave the Fermi level within 0.5 eV of the gap.", "Doping only moves the Fermi level in the static crystal's bands, which is crude at 10²¹ per cm³. Phonon drag and polarons are left out, and whether the crystal can be so doped or so heated isn't calculated.", "The remaining notes are on the crystal's structure and ground state.", "The gap in r²SCAN is typically 20 to 30% too narrow, by our tests."], "caution": "Some of these results are doubtful; see the notes after them.", "structure": {"cell": {"a": 4.647, "c": 9.166}, "sites": [["Zn", "2a", 0, 0, 0], ["Zn", "2c", 0, 0.5, 0.25], ["Sn", "2b", 0, 0, 0.5], ["Ge", "2d", 0, 0.5, 0.75], ["N", "8g", 0.2306, 0.2647, 0.8673]], "relaxed_in": "r²SCAN", "starting_structure": "a calculated one from the Open Quantum Materials Database"}, "values": {"net_doping_per_cm3": [1e+18, 1e+19, 1e+20, 1e+21], "seebeck_coefficient_microvolt_per_K": {"300 K": [-235, -84, -24, null], "600 K": [-327, -150, -48, null], "900 K": [-384, -199, -72, null]}, "seebeck_coefficient_with_scattering_by_density_of_states_microvolt_per_K": {"300 K": [-184, -48, -6, null], "600 K": [-268, -97, -13, null], "900 K": [-321, -138, -23, null]}, "seebeck_coefficient_by_axis_microvolt_per_K": {"a": {"300 K": [-235, -84, -24, null], "600 K": [-327, -150, -48, null], "900 K": [-384, -199, -71, null]}, "c": {"300 K": [-235, -84, -24, null], "600 K": [-327, -150, -48, null], "900 K": [-384, -199, -72, null]}}, "conductivity_over_relaxation_time_1e18_per_ohm_m_s": {"300 K": [0.2, 1.8, 12, null], "600 K": [0.18, 1.7, 12, null], "900 K": [0.17, 1.6, 12, null]}, "conductivity_over_relaxation_time_by_axis_1e18_per_ohm_m_s": {"a": {"300 K": [0.2, 1.8, 12, null], "600 K": [0.18, 1.7, 12, null], "900 K": [0.17, 1.6, 12, null]}, "c": {"300 K": [0.2, 1.8, 13, null], "600 K": [0.18, 1.7, 12, null], "900 K": [0.17, 1.6, 12, null]}}, "undoped_seebeck_coefficient_microvolt_per_K": {"900 K": -449}, "undoped_seebeck_coefficient_with_scattering_by_density_of_states_microvolt_per_K": {"900 K": -581}, "undoped_seebeck_coefficient_by_axis_microvolt_per_K": {"a": {"900 K": -457}, "c": {"900 K": -432}}, "undoped_conductivity_over_relaxation_time_1e18_per_ohm_m_s": {"900 K": 0.009}, "undoped_conductivity_over_relaxation_time_by_axis_1e18_per_ohm_m_s": {"a": {"900 K": 0.0089}, "c": {"900 K": 0.0092}}, "undoped_carriers_of_each_sign_per_cm3": {"900 K": 4.7e+16}, "fermi_level_above_the_conduction_band_bottom_eV": {"300 K": [0.0, 0.12, 0.45, null], "600 K": [-0.06, 0.09, 0.44, null], "900 K": [-0.15, 0.06, 0.43, null]}, "conductivity_mass_in_electron_masses": {"300 K": [0.14, 0.15, 0.23, null], "600 K": [0.15, 0.16, 0.23, null], "900 K": [0.17, 0.18, 0.24, null]}, "seebeck_mass_in_electron_masses": {"300 K": [0.13, 0.14, 0.17, null], "600 K": [0.14, 0.14, 0.17, null], "900 K": [0.14, 0.15, 0.18, null]}, "highest_power_factor_over_relaxation_time_1e10_W_per_m_K2_s": {"300 K": 1.4, "600 K": 3.9, "900 K": 7.0}, "doping_at_that_power_factor_per_cm3": {"300 K": 4e+18, "600 K": 1e+19, "900 K": 3e+19}, "seebeck_coefficient_at_that_power_factor_microvolt_per_K": {"300 K": -135, "600 K": -135, "900 K": -132}, "gap_of_these_bands_eV": 1.16}, "ground_state": {"method": "r²SCAN", "program": "dft", "energy_above_hull_meV_per_atom": 15, "magnetic_order": "none"}, "notes_on_the_results": {"notes": ["The bands have a gap of 1.16 eV, against a gap of 1.16 eV without spin–orbit coupling.", "Within 0.3 eV of their bottom, the conduction bands have minima at Γ (one valley).", "The undoped values hang on the gap, and the coefficient above all on the assumption that electrons and holes have the same relaxation time. At 900 K they hold only for a perfect crystal, since a real one's defects can outnumber so few carriers. At 300 and 600 K the gap is too wide for the sums to give them.", "A null Seebeck coefficient at one doping is where the Fermi level would lie over 0.5 eV beyond the gap, which wasn't calculated."]}, "run_times": {"this_property": ["r²SCAN+SOC single point with band energies, 4 runs (8 atoms, 5×5×5 k-mesh): from 6 s (bands at 24 k-points) to 19 s (bands at 163 k-points) on 16 vCPUs (AMD EPYC), summing to 47 s.", "BoltzTraP2, band interpolation and Boltzmann transport (8 atoms, 10 bands, 390 irreducible k-points): 26 s on 4 vCPUs (AMD EPYC).", "BoltzTraP2, band interpolation and search for valleys (8 atoms, 10 bands, 390 irreducible k-points): 29 s on 4 vCPUs (AMD EPYC).", "Together these used 16 vCPU-minutes."]}}